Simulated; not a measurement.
{"formula": "MgMo2O2(PO4)2", "space_group": "P-1", "property": "relaxed structure and formation energy", "method": {"name": "r²SCAN+U (U = 2.7 eV on Mo)", "program": "dft", "known_error": "On oxides and halides with a U in our tests, it missed measured formation enthalpies by 0.03 eV per atom and volumes by 1% on average. Its competing phases and elements may have used any of our builds. Put on one zero, their energies agreed within 0.13 meV per atom in nine of ten, but about one magnetic run in fifty ended in another state."}, "notes": ["The hull is built from a list of measured and predicted phases of these elements, in the same method. Most of those were relaxed by a learned potential and then loosely by DFT, which in a few left the potential's cell as it was.", "The energies of the metals with a U, and of O₂, F₂ and Cl₂, each have a shift that is fitted to measured formation enthalpies.", "A label such as Mo1 counts that element's sites, in the structure's order.", "The formation energy is relative to hcp Mg, Mo's fitted energy, black P (measured enthalpies usually start from red P or else from white P, which lies higher) and O₂'s fitted energy.", "Its gap is called direct or indirect in the zone of the magnetic cell, which is twice as large as the crystal's primitive cell and folds its bands.", "The gap in r²SCAN+U may be too narrow, but a U on Mo or W can also open a gap in a crystal that is really a metal.", "r²SCAN+U can choose the wrong magnetic order, or give one to a crystal that really has none."], "caution": "Some of these results are doubtful; see the notes after them.", "structure": {"cell": {"a": 5.152, "b": 5.559, "c": 7.349, "alpha": 113.13, "beta": 110.57, "gamma": 88.77}, "sites": [["Mg", "1a", 0, 0, 0], ["Mo", "1b", 0, 0, 0.5], ["Mo", "1c", 0, 0.5, 0], ["P", "2i", 0.3665, 0.6088, 0.736], ["O", "2i", 0.052, 0.8734, 0.2431], ["O", "2i", 0.2372, 0.7087, 0.9104], ["O", "2i", 0.3089, 0.3078, 0.6261], ["O", "2i", 0.2585, 0.7485, 0.5882], ["O", "2i", 0.3128, 0.3165, 0.1563]], "relaxed_in": "r²SCAN+U (U = 2.7 eV on Mo)", "before_relaxation": {"source": "a calculated one from the Materials Project", "space_group": "P-1", "cell": {"a": 5.217, "b": 5.609, "c": 7.465, "alpha": 111.77, "beta": 109.81, "gamma": 90.07}, "sites": [["Mg", "1a", 0, 0, 0], ["Mo", "1b", 0, 0, 0.5], ["Mo", "1c", 0, 0.5, 0], ["P", "2i", 0.3647, 0.6261, 0.7344], ["O", "2i", 0.0541, 0.8451, 0.226], ["O", "2i", 0.233, 0.7079, 0.9061], ["O", "2i", 0.2655, 0.3434, 0.5883], ["O", "2i", 0.3085, 0.8227, 0.6312], ["O", "2i", 0.3147, 0.3308, 0.1552]]}}, "values": {"formation_energy_eV_per_atom": -2.418, "energy_above_hull_meV_per_atom": 36, "band_gap_eV": 1.55, "gap_is_direct": false, "least_direct_gap_eV": 1.82, "density_g_per_cm3": 4.05, "volume_Å3_per_atom": 11.97, "magnetic_order": "antiferromagnetic", "kind_of_order_is_decided_in_this_method": true, "net_moment_μB_per_formula_unit": 0.0, "dimensions_of_bonding": 3, "is_polar": false, "nearest_neighbours_Å": {"P–O": 1.52, "Mo–O": 1.85, "Mg–O": 2.05}, "neighbours": {"Mg": "6 O (2 at 2.05, 2 at 2.06 and 2 at 2.10 Å) [MgO₆ octahedron, angles 79 to 101°]", "Mo1": "6 O (2 at 1.85 and 4 at 2.04 Å) [MoO₆ octahedron, uneven bonds, angles 85 to 95°]", "Mo2": "6 O (2 at 2.08 and 4 at 2.12 Å) [MoO₆ octahedron, angles 78 to 102°]", "P": "4 O at 1.52 to 1.56 Å", "O1": "2 Mo at 1.85 and 2.08 Å and 1 Mg at 2.10 Å", "O2 and O5": "1 P at 1.54 to 1.56 Å, 1 Mg at 2.05 to 2.06 Å and 1 Mo at 2.12 Å", "O3 and O4": "1 P at 1.52 to 1.53 Å and 1 Mo at 2.04 Å (P–O–Mo 142 to 149°)"}, "shortest_distances_of_other_pairs_Å": {"Mg–Mo": 2.78, "Mo–Mo": 3.63}, "lowest_mixture_of_other_formulas": [{"formula": "Mg2P2O7", "space_group": "P2_1/c", "share_of_atoms": 0.367, "formation_energy_eV_per_atom": -2.866, "structure_is_from": "the Materials Project"}, {"formula": "MoO(PO4)", "space_group": "P4/n", "share_of_atoms": 0.233, "formation_energy_eV_per_atom": -2.251, "structure_is_from": "the Materials Project"}, {"formula": "MoO2", "space_group": "P4_2/mnm", "share_of_atoms": 0.2, "formation_energy_eV_per_atom": -2.052, "structure_is_from": "the Materials Project"}, {"formula": "MoPO4", "space_group": "Cmcm", "share_of_atoms": 0.2, "formation_energy_eV_per_atom": -2.339, "structure_is_by_analogy": true}], "energy_above_that_mixture_meV_per_atom": 36}, "notes_on_the_results": {"notes": ["DFT reaches this structure both by itself and after a learned potential has taken the relaxation's first steps. No distortion of lower symmetry was looked for, except any that an order of spins or orbitals brings, so the crystal may be unstable against one.", "The crystal's relaxation moved far from the starting structure.", "Through its 6 O, Mg shares faces with 2 Mo, and corners with 2 Mo and 4 P. Through its 6 O, Mo1 shares corners with 2 Mg, 2 Mo (Mo–O–Mo 135°) and 4 P. Through its 6 O, Mo2 shares faces with 2 Mg, and corners with 2 Mo (Mo–O–Mo 135°) and 4 P. Through its 4 O, P shares corners with 2 Mg and 4 Mo.", "Another structure of this formula, one from the Materials Project in space group P1, lies 2 meV per atom above the crystal, which counts as a tie, and its volume is about 5% larger.", "Occupations of the d shells' natural orbitals, out of 1 for each spin, with U = 2.7 eV on Mo: Mo1, majority 0.97, 0.45, 0.41, 0.34, 0.30 and minority 0.37, 0.31, 0.28, 0.25, 0.17; Mo2, majority 0.99, 0.98, 0.95, 0.30, 0.28 and minority 0.26, 0.24, 0.10, 0.09 × 2.", "The electrons with a U may settle in several states, and this is the lowest that a search found in this cell."]}, "run_times": {"relaxation_and_ground_state": ["The learned potential PET-MAD, first guess at the structure, which DFT may not use (15 atoms): 15 s on 4 vCPUs (AMD EPYC).", "r²SCAN+U single point, 14 runs (15 atoms): from 6 s (36 k-points, light settings) to 28 s (54 k-points, spin-polarised) on 4 vCPUs (AMD EPYC), summing to 3.7 min.", "r²SCAN+U single point, 16 runs (spin-polarised): from 8 s (30 atoms, 18 k-points, light settings) to 48 s (30 atoms, 120 k-points) on 16 vCPUs (AMD EPYC), summing to 4.2 min.", "r²SCAN+U search for the lowest filling of the orbitals, 3 runs (spin-polarised, light settings): from 19 s (30 atoms, 8 k-points) to 1.9 min (15 atoms, 18 k-points) on 4 vCPUs (AMD EPYC), summing to 4.1 min.", "r²SCAN+U relaxation, 3 runs (spin-polarised): from 16 s (30 atoms, 24 k-points, 5 steps) to 46 s (15 atoms, 120 k-points, 13 steps) on 16 vCPUs (AMD EPYC), summing to 94 s.", "r²SCAN+U single point with band energies, 2 runs (30 atoms, 120 k-points, spin-polarised): 49 s (bands at 37 k-points) and 54 s (bands at 125 k-points) on 16 vCPUs (AMD EPYC).", "Together these used 2.5 vCPU-hours."]}}